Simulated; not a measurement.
{"formula": "UN2", "space_group": "Fm-3m", "property": "lattice thermal conductivity", "of": {"temperature_K": 300}, "method": {"name": "harmonic phonons by finite displacements in r²SCAN", "program": "Our DFT code for the forces and phonopy 4.13 for the interpolation, with our own scripts for the force constants and sums", "known_error": "In our tests of r²SCAN, 11 of 136 crystals with a measured structure had an imaginary mode, and in 7 crystals whose lowest mode was at 20i to 73i cm⁻¹, VASP's lay within 9 cm⁻¹ of it."}, "notes": ["The vibrations are calculated without spin–orbit coupling, which can shift them with such heavy atoms.", "The remaining notes are on the crystal's structure and ground state.", "In our tests against measurement, r²SCAN bound U₂N₃ too strongly, by 0.12 to 0.15 eV per atom, though it had UN's formation energy right."], "caution": "Some of these results are doubtful; see the notes after them.", "structure": {"cell": {"a": 5.264}, "sites": [["U", "4a", 0, 0, 0], ["N", "8c", 0.25, 0.25, 0.25]], "relaxed_in": "r²SCAN", "starting_structure": "a measured one from the Crystallography Open Database"}, "values": {"conductivity_W_per_m_K": null}, "ground_state": {"method": "r²SCAN", "program": "our DFT code", "energy_above_hull_meV_per_atom": 0, "magnetic_order": "none"}, "notes_on_the_results": {"notes": ["No conductivity was calculated, since the Boltzmann equation needs every phonon to be real.", "There are imaginary modes at 1 of the 11 wavevectors that were calculated. The lowest calculated mode is 147i cm⁻¹ at W. It has 100% of its kinetic energy on N. N moves furthest. So the crystal would distort at 0 K, unless zero-point motion prevents it. Heat can make such a structure stable, which harmonic phonons can't show.", "The remaining notes are on the crystal's structure and ground state.", "At its size, the gap in r²SCAN is typically 20 to 40% too narrow, by our tests, and can be under half the real one."]}, "run_times": {"this_property": ["Our DFT code, r²SCAN single point, 3 runs (3 atoms, 2,048 k-points): 6 to 26 s each on 4 vCPUs (AMD EPYC), summing to 53 s.", "Our DFT code, r²SCAN single point, 20 runs: from 12 s (6 atoms, 1,024 k-points) to 64 s (24 atoms, 256 k-points) on 16 vCPUs (AMD EPYC), summing to 14 min.", "Our DFT code, r²SCAN DFPT permittivity and Born charges with their ground state (3 atoms, 9×9×9 k-mesh, 10×10×10 k-mesh for the field's response in a reduced basis, 14×14×14 k-mesh for the sum of the electric susceptibility): 33 s on 4 vCPUs (AMD EPYC).", "phonopy, phonon spectrum and thermal properties from given force constants (3 atoms): 3 s on 4 vCPUs (AMD EPYC).", "phonopy, phonon density of states from given force constants (3 atoms): 5 s on 4 vCPUs (AMD EPYC).", "Together these used 3.8 vCPU-hours."]}}